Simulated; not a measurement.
{"formula": "Zr6FeBi2", "space_group": "P-62m", "property": "electron–phonon coupling and superconductivity", "method": {"name": "An attempt at harmonic phonons and their coupling to the electrons by linear response in r²SCAN, without spin–orbit coupling", "program": "dft", "known_error": "In our tests, several metals that have been made had an imaginary phonon in PBEsol, and of the 48 that didn't, three had one in r²SCAN."}, "notes": ["The run wasn't on the structure given, but on the one to which it relaxes again in r²SCAN without moments.", "The remaining notes are on the crystal's structure and ground state.", "r²SCAN can give a metal moments that are too large, or that the real one lacks, and can choose the wrong order."], "values": {"electron_phonon_coupling_lambda": null, "superconducting_temperature_K": null}, "structure": {"cell": {"a": 7.883, "c": 3.732}, "sites": [["Zr", "3f", 0.3953, 0, 0], ["Zr", "3g", 0.7645, 0, 0.5], ["Fe", "1a", 0, 0, 0], ["Bi", "2d", "1/3", "2/3", 0.5]], "relaxed_in": "r²SCAN", "starting_structure": "a calculated one from the Materials Project"}, "ground_state": {"method": "r²SCAN", "program": "dft", "energy_above_hull_meV_per_atom": 0, "magnetic_order": "antiferromagnetic"}, "notes_on_the_results": {"notes": ["No value is given. The ground state has moments, which a run in PBEsol didn't keep, and this calculation is of the crystal without them.", "Its phonons are real at the calculated wavevectors but come out imaginary between them, as they do in a crystal that is nearly unstable, or on a mesh that is too coarse. One such is 3.0i meV, which may be a real instability or the interpolation's fault. There were 2 runs, in which the phonons' mesh, the k-points and the Fermi surface's mesh stood for supercells of the following widths. At 15, 29 and 88 Å, a calculated phonon was imaginary, at 1.0i meV. At 18, 37 and 110 Å, some phonons came out imaginary between the calculated wavevectors. No larger mesh was tried, by our limits on a calculation's memory and time."]}, "run_times": {"this_property": ["r²SCAN single point, 2 runs (9 atoms): 9 s (54 k-points) and 20 s (686 k-points) on 4 vCPUs (Intel Xeon 6975P-C).", "r²SCAN relaxation (9 atoms, 250 k-points, 5 steps): 21 s on 4 vCPUs (Intel Xeon 6975P-C).", "r²SCAN DFPT electron–phonon coupling with its ground state, Boltzmann resistivity and Eliashberg equations, completed despite an imaginary phonon, 2 runs (9 atoms): 10 min (128 k-points, 16-point q-mesh, 3,456-point fine k- and q-mesh) and 40 min (360 k-points, 45-point q-mesh, 9,720-point fine k- and q-mesh) on 60 vCPUs (Intel Xeon).", "Together these used 50 vCPU-hours."]}}